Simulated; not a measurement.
{"formula": "Zr2MoB6", "space_group": "P6/mmm", "property": "relaxed structure and formation energy", "method": {"name": "r²SCAN", "program": "dft", "known_error": "On alloys and other crystals with few anions or none in our tests, it missed measured formation enthalpies by 0.05 eV per atom and volumes by 1.5% on average. Its competing phases and elements may have used any of our builds. Put on one zero, their energies agreed within 0.13 meV per atom in nine of ten, but about one magnetic run in fifty ended in another state."}, "notes": ["A learned potential took the relaxation's first steps, and DFT finished it. No distortion of lower symmetry was looked for, except any that an order of spins or orbitals brings, so the crystal may be unstable against one.", "The hull is built from a list of measured and predicted phases of these elements, in the same method. Most of those were relaxed by a learned potential and then loosely by DFT, which in a few left the potential's cell as it was.", "In our tests the cohesive energies of 22 transition metals missed by 0.4 eV per atom on average, and a compound carries its elements' errors in proportion.", "The states at the Fermi level are averaged over about 0.1 eV.", "The formation energy is relative to ω-Zr (lower in r²SCAN than its usual form), bcc Mo and α-rhombohedral B.", "Our list of phases has no other structure of this formula, so none was compared.", "r²SCAN can give a metal moments that are too large, or that the real one lacks, and can choose the wrong order."], "caution": "Some of these results are doubtful; see the notes after them.", "structure": {"cell": {"a": 5.384, "c": 3.494}, "sites": [["Zr", "2c", "1/3", "2/3", 0], ["Mo", "1a", 0, 0, 0], ["B", "6k", 0.3287, 0, 0.5]], "relaxed_in": "r²SCAN", "before_relaxation": {"source": "a calculated one from the Alexandria database", "space_group": "P6/mmm", "cell": {"a": 5.406, "c": 3.496}, "sites": [["Zr", "2c", "1/3", "2/3", 0], ["Mo", "1a", 0, 0, 0], ["B", "6k", 0.3281, 0, 0.5]]}}, "values": {"formation_energy_eV_per_atom": -0.79, "energy_above_hull_meV_per_atom": 69, "cohesive_energy_eV_per_atom": 6.81, "band_gap_eV": 0.0, "states_at_fermi_level_per_eV_per_atom": 0.29, "unenhanced_sommerfeld_coefficient_mJ_per_K2_per_mol_of_atoms": 0.68, "density_g_per_cm3": 6.5, "volume_Å3_per_atom": 9.74, "magnetic_order": "ferromagnetic", "kind_of_order_is_decided_in_this_method": false, "net_moment_μB_per_formula_unit": 0.61, "dimensions_of_bonding": 3, "is_polar": false, "nearest_neighbours_Å": {"B–B": 1.77, "Mo–B": 2.49, "Zr–B": 2.51}, "neighbours": {"Zr": "12 B at 2.51 Å, 3 Mo at 3.11 Å and 5 Zr (3 at 3.11 and 2 at 3.49 Å)", "Mo": "12 B at 2.49 Å and 6 Zr at 3.11 Å", "B": "3 B (2 at 1.77 and 1 at 1.84 Å), 2 Mo at 2.49 Å and 4 Zr at 2.51 Å"}, "shortest_distances_of_other_pairs_Å": {"Mo–Mo": 3.49}, "lowest_mixture_of_other_formulas": [{"formula": "ZrB2", "space_group": "P6/mmm", "share_of_atoms": 0.667, "formation_energy_eV_per_atom": -1.063, "structure_is_from": "the Materials Project"}, {"formula": "MoB2", "space_group": "R-3m", "share_of_atoms": 0.333, "formation_energy_eV_per_atom": -0.449, "structure_is_from": "the Materials Project"}], "energy_above_that_mixture_meV_per_atom": 69}, "notes_on_the_results": {"notes": ["The magnetic order is undecided, since the lowest states are too close to rank with confidence."]}, "run_times": {"relaxation_and_ground_state": ["The learned potential PET-MAD, first guess at the structure, which DFT may not use (9 atoms): 14 s on 4 vCPUs (AMD EPYC).", "r²SCAN single point, 7 runs (9 atoms): from 5 s (490 k-points, spin-polarised, light settings) to 14 s (588 k-points, spin-polarised, light settings) on 4 vCPUs, summing to 60 s.", "r²SCAN single point, 3 runs (spin-polarised): from 6 s (18 atoms, 240 k-points, light settings) to 26 s (36 atoms, 147 k-points, light settings) on 16 vCPUs, summing to 45 s.", "r²SCAN relaxation, 5 runs (spin-polarised): from 5 s (9 atoms, 1,400 k-points, 4 steps) to 38 s (18 atoms, 700 k-points, 4 steps) on 16 vCPUs, summing to 86 s.", "r²SCAN single point (18 atoms, 240 k-points, spin-polarised, light settings): 28 s on 16 vCPUs (Intel Xeon).", "r²SCAN single point (18 atoms, 245 k-points, spin-polarised, light settings): 26 s on 4 vCPUs (Intel Xeon).", "r²SCAN single point with band energies (9 atoms, 1,400 k-points, bands at 204 k-points, spin-polarised): 15 s on 16 vCPUs (Intel Xeon).", "Together these used 53 vCPU-minutes."]}}